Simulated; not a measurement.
{"formula": "RbBa2ReO6", "space_group": "P2_1/c", "property": "Bader charges", "method": {"name": "r²SCAN, with Bader's analysis of the density", "program": "our DFT code", "known_error": "In our tests on over 100 crystals, our DFT code's and VASP's mean charges of an element differed by 0.01 e in the median, and by about 0.3 e at most, in perchlorates, where our DFT code's match a calculation with all the electrons."}, "notes": ["A Bader charge is not an oxidation state: in a salt it's usually smaller, and in an alloy it also counts how the atoms share the space.", "Our own script averages the atoms' charges, and gives any maximum of the density on a bond between two like atoms of a non-metal or metalloid to those atoms.", "The values leave out spin–orbit coupling.", "The remaining notes are on the crystal's structure and ground state.", "The gap in r²SCAN is typically 20 to 30% too narrow, by our tests."], "values": {"mean_charges_e": {"Rb": 0.84, "Ba": 1.62, "Re": 3.12, "O": -1.2}, "mean_basin_volumes_Å3": {"Rb": 22.9, "Ba": 24.7, "Re": 8.6, "O": 15.1}}, "structure": {"cell": {"a": 6.047, "b": 6.517, "c": 10.525, "beta": 124.11}, "sites": [["Rb", "2a", 0, 0, 0], ["Ba", "4e", 0.2269, 0.0538, 0.7423], ["Re", "2d", 0.5, 0, 0.5], ["O", "4e", 0.206, 0.1528, 0.4641], ["O", "4e", 0.2825, 0.7367, 0.9239], ["O", "4e", 0.4069, 0.064, 0.3014]], "relaxed_in": "r²SCAN", "starting_structure": "a calculated one from the Alexandria database"}, "ground_state": {"method": "r²SCAN", "program": "our DFT code", "energy_above_hull_meV_per_atom": 7, "magnetic_order": "none"}, "run_times": {"this_property": ["Our DFT code, r²SCAN single point with Bader charges (20 atoms, 120 k-points): 21 s on 16 vCPUs (Intel Xeon)."]}}